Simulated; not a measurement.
{"formula": "Mg14TiVO16", "space_group": "Pmmm", "property": "electric field gradients and quadrupole couplings", "method": {"name": "r²SCAN+U (U = 1.4 eV on Ti and 1 eV on V)", "program": "dft", "known_error": "In our tests on 74 crystals, none a known magnet or with a U, 83 quadrupole couplings lay typically 10% from the measured ones, but small ones can be far off, and in four salts with nearly degenerate d orbitals Fe's Mössbauer splittings were mostly 1.6 to 3 times too large."}, "notes": ["The gradients are for atoms at rest. Vzz is the tensor's principal value of largest size. A coupling is the size of eQVzz/h, for the isotope's tabulated quadrupole moment Q (Stone, IAEA, INDC(NDS)-0833, 2021). A site's number counts its element's sites in the structure's order.", "The gradients are those of the magnetic state, whose order, uneven filling of the orbitals or slight distortion can give a site a gradient or an asymmetry that the structure's symmetry forbids. Where it makes a site's atoms differ, the largest is given. An NQR line leaves out the hyperfine field of that order, which would split it.", "The remaining notes are on the crystal's structure and ground state.", "In our tests on oxides, the gap in r²SCAN with a U missed measured ones by 0.5 eV on average, and was about as often too wide as too narrow.", "r²SCAN+U can choose the wrong magnetic order, or give one to a crystal that really has none."], "caution": "Some of these results are doubtful; see the notes after them.", "structure": {"cell": {"a": 4.229, "b": 8.49, "c": 8.457}, "sites": [["Mg", "1a", 0, 0, 0], ["Mg", "1c", 0, 0, 0.5], ["Mg", "2o", 0.5, 0.2474, 0], ["Mg", "2p", 0.5, 0.2483, 0.5], ["Mg", "2s", 0.5, 0, 0.2499], ["Mg", "2t", 0.5, 0.5, 0.2531], ["Mg", "4u", 0, 0.2478, 0.2494], ["Ti", "1e", 0, 0.5, 0], ["V", "1g", 0, 0.5, 0.5], ["O", "1b", 0.5, 0, 0], ["O", "1d", 0.5, 0, 0.5], ["O", "1f", 0.5, 0.5, 0], ["O", "1h", 0.5, 0.5, 0.5], ["O", "2m", 0, 0.2387, 0], ["O", "2n", 0, 0.2452, 0.5], ["O", "2q", 0, 0, 0.2516], ["O", "2r", 0, 0.5, 0.2506], ["O", "4v", 0.5, 0.2511, 0.2503]], "relaxed_in": "r²SCAN+U (U = 1.4 eV on Ti and 1 eV on V)", "starting_structure": "a calculated one from the Alexandria database"}, "values": {"sites": {"Mg1": {"Vzz_1e21_V_per_m2": -1.23, "asymmetry": 0.23, "isotope": "25Mg", "quadrupole_coupling_size_MHz": 5.9, "highest_NQR_line_MHz": 1.75}, "Mg2": {"Vzz_1e21_V_per_m2": 0.23, "asymmetry": 0.38, "isotope": "25Mg", "quadrupole_coupling_size_MHz": 1.1, "highest_NQR_line_MHz": 0.321}, "Mg3": {"Vzz_1e21_V_per_m2": -0.128, "asymmetry": 0.84, "isotope": "25Mg", "quadrupole_coupling_size_MHz": 0.617, "highest_NQR_line_MHz": 0.167}, "Mg4": {"Vzz_1e21_V_per_m2": 0.161, "asymmetry": 0.45, "isotope": "25Mg", "quadrupole_coupling_size_MHz": 0.775, "highest_NQR_line_MHz": 0.224}, "Mg5": {"Vzz_1e21_V_per_m2": 0.27, "asymmetry": 0.01, "isotope": "25Mg", "quadrupole_coupling_size_MHz": 1.32, "highest_NQR_line_MHz": 0.395}, "Mg6": {"Vzz_1e21_V_per_m2": -0.199, "asymmetry": 0.14, "isotope": "25Mg", "quadrupole_coupling_size_MHz": 0.956, "highest_NQR_line_MHz": 0.286}, "Mg7": {"Vzz_1e21_V_per_m2": 0.146, "asymmetry": 0.3, "isotope": "25Mg", "quadrupole_coupling_size_MHz": 0.703, "highest_NQR_line_MHz": 0.207}, "Ti": {"Vzz_1e21_V_per_m2": -5.68, "asymmetry": 0.11, "isotope": "49Ti", "quadrupole_coupling_size_MHz": 33.9, "highest_NQR_line_MHz": 7.26}, "V": {"Vzz_1e21_V_per_m2": 1.07, "asymmetry": 0.6, "Vzz_axis": "along b (towards a neighbouring O)", "isotope": "51V", "quadrupole_coupling_size_MHz": 1.35, "highest_NQR_line_MHz": 0.278}, "O1": {"Vzz_1e21_V_per_m2": 0.58, "asymmetry": 0.58, "isotope": "17O", "quadrupole_coupling_size_MHz": 0.36, "highest_NQR_line_MHz": 0.102}, "O2": {"Vzz_1e21_V_per_m2": -0.26, "asymmetry": 0.39, "isotope": "17O", "quadrupole_coupling_size_MHz": 0.159, "highest_NQR_line_MHz": 0.046}, "O3": {"Vzz_1e21_V_per_m2": 1.45, "asymmetry": 0.51, "isotope": "17O", "quadrupole_coupling_size_MHz": 0.895, "highest_NQR_line_MHz": 0.257}, "O4": {"Vzz_1e21_V_per_m2": 1.73, "asymmetry": 0.14, "isotope": "17O", "quadrupole_coupling_size_MHz": 1.07, "highest_NQR_line_MHz": 0.32}, "O5": {"Vzz_1e21_V_per_m2": 0.076, "asymmetry": 0.99, "isotope": "17O", "quadrupole_coupling_size_MHz": 0.047, "highest_NQR_line_MHz": 0.012}, "O6": {"Vzz_1e21_V_per_m2": 0.95, "asymmetry": 0.08, "isotope": "17O", "quadrupole_coupling_size_MHz": 0.59, "highest_NQR_line_MHz": 0.177}, "O7": {"Vzz_1e21_V_per_m2": 0.38, "asymmetry": 0.91, "isotope": "17O", "quadrupole_coupling_size_MHz": 0.234, "highest_NQR_line_MHz": 0.063}, "O8": {"Vzz_1e21_V_per_m2": -0.94, "asymmetry": 0.46, "isotope": "17O", "quadrupole_coupling_size_MHz": 0.58, "highest_NQR_line_MHz": 0.167}, "O9": {"Vzz_1e21_V_per_m2": 0.128, "asymmetry": 0.02, "isotope": "17O", "quadrupole_coupling_size_MHz": 0.079, "highest_NQR_line_MHz": 0.024}}}, "ground_state": {"method": "r²SCAN+U", "program": "dft", "energy_above_hull_meV_per_atom": 49, "magnetic_order": "antiferromagnetic"}, "notes_on_the_results": {"notes": ["By Löwdin's projections, V's d orbitals hold 3.72 electrons, and dxy + dx²−y² − (dxz + dyz)/2 − dz² is 0.00, with z along the axis of Vzz. These counts move charge from anions to cations, so they compare only between sites with like neighbours, and to about 0.03 electron. A positive imbalance makes Vzz more positive, but uneven p orbitals, which aren't counted, often outweigh it.", "Where the asymmetry is near 1, Vzz's sign and axis say little.", "The remaining notes are on the crystal's structure and ground state.", "The lowest calculated mixture of competing phases rests on the fitted energy of V, with which that metal's compounds are usually off by 0.1 eV for each of its atoms, and seldom by over 0.3. Alloys and other metal-rich compounds of V are left out in r²SCAN+U, and one of them might lower the mixture.", "The electrons with a U may settle in several states, and this is the lowest that a search found in this cell."]}, "run_times": {"this_property": ["r²SCAN+U single point with electric field gradients (64 atoms, 96 k-points, spin-polarised): 70 s on 16 vCPUs (AMD EPYC).", "r²SCAN+U single point (64 atoms, 96 k-points, spin-polarised): 94 s on 16 vCPUs (AMD EPYC).", "Together these used 44 vCPU-minutes."]}}